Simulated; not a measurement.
{"formula": "Ba5Sb2O2", "space_group": "C2/m", "property": "band gap", "method": {"name": "HSE06, without phonons or spin–orbit coupling, but for the values that name the coupling", "program": "dft", "known_error": "In our tests on 150 semiconductors to which it gave 1 to 4 eV, HSE06 missed the measured gap by 0.3 eV on average, and was up to about 1 eV too narrow in ionic ones."}, "notes": ["HSE06's band edges were sought on its k-mesh, at points where the ground state's bands lie at or near their edges, and where its own levels pointed to a narrower gap. So a place that symmetry doesn't fix is usually taken from those bands, and is only rough.", "The change that spin–orbit coupling makes to the gap is from HSE06 made self-consistent with it.", "In our tests on 16 gaps under 4 eV, HSE06 with the coupling was 0.2 eV narrower than measured on average, and it can be 1 eV narrower in an ionic crystal.", "Coordinates of k are in the reciprocal axes of the conventional cell."], "caution": "The crystal's structure or ground state is in some doubt; see the notes after the results.", "structure": {"cell": {"a": 14.133, "b": 5.565, "c": 7.988, "beta": 106.33}, "sites": [["Ba", "2a", 0, 0, 0], ["Ba", "4i", 0.145, 0, 0.5697], ["Ba", "4i", 0.3307, 0, 0.1038], ["Sb", "4i", 0.3993, 0, 0.7032], ["O", "4i", 0.1601, 0, 0.8885]], "relaxed_in": "r²SCAN+rVV10", "starting_structure": "a calculated one from the Alexandria database"}, "values": {"band_gap_eV": 1.58, "gap_type": "indirect", "valence_top_at": "near k = (0, 0.5, 0)", "conduction_bottom_at": "zone-boundary point k = (1, 0, 0)", "least_direct_gap_eV": 1.64, "least_direct_gap_at": "near k = (1, 0.2, 0)", "band_gap_with_spin_orbit_eV": 1.53, "gap_type_with_spin_orbit": "indirect, but nearly direct", "least_direct_gap_with_spin_orbit_eV": 1.56}, "ground_state": {"method": "r²SCAN+rVV10", "program": "dft", "energy_above_hull_meV_per_atom": 95, "band_gap_eV": 1.3, "band_gap_with_spin_orbit_eV": 1.26, "magnetic_order": "none"}, "notes_on_the_results": {"notes": ["The remaining notes are on the crystal's structure and ground state.", "Another structure of this formula, one from Alexandria in space group P4/mmm, lies 53 meV per atom below the crystal."]}, "run_times": {"this_property": ["HSE06 single point with band energies, 2 runs (9 atoms): 11 s (15 k-points, bands at 4 k-points) and 20 s (50 k-points, bands at 7 k-points) on 16 vCPUs (AMD EPYC).", "HSE06+SOC single point with band energies (9 atoms, 15 k-points, bands at 4 k-points): 73 s on 16 vCPUs (AMD EPYC).", "Together these used 28 vCPU-minutes."]}}